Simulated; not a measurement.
{"formula": "NH4Y(C2O4)(SO4)·H2O", "space_group": "P2_1/c", "property": "point defect", "of": {"defect": "H vacancy", "site_is_one_of": [["H", "4e", 0.0403, 0.0309, 0.9253], ["H", "4e", 0.0349, 0.5932, 0.258], ["H", "4e", 0.0838, 0.6884, 0.1685], ["H", "4e", 0.1139, 0.2489, 0.7896], ["H", "4e", 0.1524, 0.086, 0.3586], ["H", "4e", 0.2771, 0.0277, 0.9242]]}, "method": {"name": "HSE06 supercell at one k-point, with the atoms held where r²SCAN+rVV10 left them after a search in PBEsol, and corrected for its size", "program": "VASP 6.6.1, with our DFT code for the band gap and the permittivities, and pydefect 0.10.1 for the correction"}, "notes": ["The remaining notes are on the crystal's structure and ground state.", "The gap in r²SCAN+rVV10 is typically 20 to 30% too narrow, by our tests."], "caution": "Some of these results are doubtful; see the notes after them.", "values": {"host_band_gap_eV": 5.23, "stable_charges": [1, 0, -1], "transition_levels": [{"charges": "+1/0", "above_valence_band_eV": 1.83, "below_conduction_band_eV": 3.39}, {"charges": "0/-1", "above_valence_band_eV": 2.44, "below_conduction_band_eV": 2.79}]}, "structure": {"cell": {"a": 6.527, "b": 8.508, "c": 14.567, "beta": 113.03}, "sites": [["N", "4e", 0.0379, 0.156, 0.3061], ["H", "4e", 0.0403, 0.0309, 0.9253], ["H", "4e", 0.0349, 0.5932, 0.258], ["H", "4e", 0.0838, 0.6884, 0.1685], ["H", "4e", 0.1139, 0.2489, 0.7896], ["H", "4e", 0.1524, 0.086, 0.3586], ["H", "4e", 0.2771, 0.0277, 0.9242], ["Y", "4e", 0.3309, 0.244, 0.5875], ["C", "4e", 0.365, 0.531, 0.7334], ["C", "4e", 0.4138, 0.036, 0.7793], ["S", "4e", 0.2671, 0.6669, 0.0268], ["O", "4e", 0.0522, 0.7384, 0.963], ["O", "4e", 0.1844, 0.0832, 0.9528], ["O", "4e", 0.2155, 0.0523, 0.1711], ["O", "4e", 0.2558, 0.0051, 0.5062], ["O", "4e", 0.266, 0.1262, 0.7236], ["O", "4e", 0.3134, 0.6939, 0.1329], ["O", "4e", 0.3499, 0.6076, 0.8038], ["O", "4e", 0.3968, 0.5528, 0.3452], ["O", "4e", 0.4461, 0.7392, 1.0032]], "relaxed_in": "r²SCAN+rVV10", "starting_structure": "a calculated one from the Materials Project"}, "ground_state": {"method": "r²SCAN+rVV10", "program": "our DFT code", "energy_above_hull_meV_per_atom": 12, "magnetic_order": "none"}, "notes_on_the_results": {"notes": ["Charges from +1 to −3 were calculated, in a supercell of 160 atoms whose images lie 10.7 Å apart. There, at one mean-value k-point, away from Γ, VASP relaxed eleven defect structures with PBEsol, and then, with r²SCAN+rVV10, the best at each charge that the defect held. A relaxation stops, often at its first step in the second functional, once it is predicted to gain under 4 meV more in the first or 8 meV in the second, and that gain is counted. One that runs out of steps may have up to 50 meV left. The size correction (after Kumagai and Oba) uses a static permittivity of 6.4 to 9.0 by axis. Of the six sites that H has, only three were calculated.", "VASP then ran HSE06 on three of the defect's structures and on the perfect cell, with the atoms held. Those are the states that were stable in r²SCAN or might become so, and the hybrid hasn't tested any other charge. The valence-band top is the perfect cell's highest level, moved by r²SCAN's step from its k-point to the true top, and the gap of 5.2 eV is HSE06's by our DFT code.", "As the Fermi level rises through the gap, the defect's charge goes from +1 to 0, then −1. (+1/0) lies 1.83 eV above the valence-band top and 3.39 eV below the conduction-band bottom. (0/−1) lies 2.44 eV above the valence-band top and 2.79 eV below the conduction-band bottom.", "Counting from the valence-band top, the study from r²SCAN+rVV10's energies, in the same gap, has (+1/0) at 1.54 eV; (0/−1) at 2.55 eV.", "At a charge of −1, its nearest N (at first 1.02 Å away) moves about 0.2 Å inwards. At a charge of 0, with one unpaired electron and 85% of the atoms' spin on one N, its nearest N (at first 1.02 Å away) moves about 0.15 Å outwards. At a charge of +1, one H atom nearby moves 1.8 Å, into the empty site (so that the vacancy is then on that atom's site), and then has 1 N at 1.07 Å, while one other H atom moves 0.9 Å, and one N and one O have formed a bond of 1.44 Å.", "At a charge of 0, HSE06 leaves a force of 0.9 eV/Å, net of any in the perfect cell, on an atom, so that state might gain up to some tenths of an eV by relaxing.", "It didn't settle on every site, so a lower one may have been missed.", "At a charge of +1 the vacancy has moved from the site that is named to a neighbouring one, which may be of another kind. Only the nearest neighbours are listed, so longer bonds may be left out.", "HSE06 often makes so wide a gap too narrow, by a few tenths of an eV or, in the widest, by over 2 eV, so levels may lie further from one edge or both than is given, and one just inside the true gap may be missed."], "on_the_method": {"known_error": "This sort of defect wasn't checked systematically, but donors' levels deeper than 0.1 eV were 0.3 eV from measured ones on average, and anion vacancies' 0.5 eV."}}, "run_times": {"this_property": ["Our DFT code, r²SCAN single point, 2 runs (80 atoms): 9 s (18 k-points) and 20 s (48 k-points) on 16 vCPUs (AMD EPYC).", "Our DFT code, r²SCAN single point with band energies, 3 runs (80 atoms): from 13 s (18 k-points, bands at 5 k-points) to 25 s (18 k-points, bands at 42 k-points) on 16 vCPUs (AMD EPYC), summing to 55 s.", "Our DFT code, HSE06 single point with band energies (80 atoms, 8 k-points, bands at 2 k-points): 2.9 min on 32 vCPUs (AMD EPYC).", "Our DFT code, r²SCAN DFPT Γ-point phonons, permittivity and Born charges with their ground state (80 atoms, 18 k-points, further k-points of its own for the field's response): 5.8 min on 16 vCPUs (AMD EPYC).", "pydefect, finite-size charge corrections, 12 runs: 3 to 4 s each on 4 vCPUs (AMD EPYC), summing to 39 s.", "Its runs, timed or not, include those on the perfect crystal, and the semilocal search for the defect's structures."]}}